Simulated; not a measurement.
{"formula": "CaIr2Zn4", "space_group": "I4/mmm", "property": "plasma frequency and Fermi velocity", "method": {"name": "r²SCAN", "program": "The DFT code and BoltzTraP2 26.3.1", "known_error": "In our tests on 28 metals, its plasma frequencies missed the measured ones by 13% in the median and were mostly too high, most of all in the magnets Fe and FeSn, at 1.7 and 2.6 times the measured."}, "notes": ["BoltzTraP2 interpolated the bands from 3349 irreducible k-points. The sums over the Fermi surface are at 300 K, without spin–orbit coupling. The plasma frequency is Drude's, unscreened. All electrons are taken to have one mean free path λ, which isn't calculated. Correlations that make electrons heavier are left out."], "structure": {"cell": {"a": 6.336, "c": 5.446}, "sites": [["Ca", "2a", 0, 0, 0], ["Ir", "4d", 0, 0.5, 0.25], ["Zn", "8h", 0.3051, 0.3051, 0]], "relaxed_in": "r²SCAN", "starting_structure": "a calculated one from the Alexandria database"}, "values": {"plasma_frequency_eV": 4.55, "rms_fermi_velocity_1e5_m_per_s": 4.99, "resistivity_times_mean_free_path_1e-16_ohm_m2": 12.9, "lowest_plasma_frequency_eV": 4.07, "highest_plasma_frequency_eV": 4.77, "resistivity_times_mean_free_path_along_best_axis_1e-16_ohm_m2": 12.4, "resistivity_times_mean_free_path_along_worst_axis_1e-16_ohm_m2": 14.2}, "ground_state": {"method": "r²SCAN", "program": "dft", "energy_above_hull_meV_per_atom": 61, "magnetic_order": "none"}, "notes_on_the_results": {"notes": ["The plasma frequency is 4.77 eV in the ab plane and 4.07 along c, with a root mean square of 4.55. On their own k-mesh, these sums have 0.50 states per eV and atom at the Fermi level.", "The resistivity times λ is 12.4 × 10⁻¹⁶ Ω m² in the ab plane and 14.2 along c, with a harmonic mean of 12.9."]}, "run_times": {"this_property": ["r²SCAN single point with band energies, 2 runs (7 atoms, 360 k-points): 9 s (bands at 75 k-points) and 12 s (bands at 180 k-points) on 4 vCPUs (AMD EPYC).", "r²SCAN single point with band energies, 8 runs (7 atoms, 360 k-points): from 9 s (bands at 320 k-points) to 21 s (bands at 1,674 k-points) on 16 vCPUs (AMD EPYC), summing to 1.9 min.", "BoltzTraP2, band interpolation and Boltzmann transport, 4 runs (7 atoms, 6 bands): from 7 s (75 irreducible k-points) to 15 s (1,183 irreducible k-points) on 4 vCPUs (AMD EPYC), summing to 40 s.", "BoltzTraP2, band interpolation and Boltzmann transport (7 atoms, 6 bands, 3,349 irreducible k-points): 57 s on 32 vCPUs (AMD EPYC).", "Together these used 65 vCPU-minutes."]}}